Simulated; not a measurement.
{"formula": "Mn5O8", "space_group": "R-3m", "property": "magnetocrystalline anisotropy and orbital moments", "method": {"name": "r²SCAN with spin–orbit coupling, by second variation with a local stand-in for r²SCAN's exchange–correlation kernel in the spins' response", "program": "dft", "known_error": "On insulators with first-row d³ or high-spin d⁵ ions in our tests, it missed the measured anisotropy by up to 0.35 meV per magnetic atom."}, "notes": ["These values belong to the calculated collinear order, which may well not be the real one, and another order would have others.", "The finest k-mesh has 2,560 points, with 93 empty bands and a smearing of 0.1 eV.", "The remaining notes are on the crystal's structure and ground state.", "In our tests on oxides of divalent Mn or Ni, the gap in r²SCAN with a U was mostly too narrow, by up to 1.8 eV.", "r²SCAN+U can choose the wrong magnetic order, or give one to a crystal that really has none."], "caution": "Some of these results are doubtful; see the notes after them.", "values": {"anisotropy_constant_MJ_per_m3": null}, "structure": {"cell": {"a": 5.861, "c": 15.595}, "sites": [["Mn", "3a", 0, 0, 0], ["Mn", "3b", 0, 0, 0.5], ["Mn", "9d", 0.5, 0, 0.5], ["O", "6c", 0, 0, 0.2287], ["O", "18h", 0.1506, 0.8494, 0.1011]], "relaxed_in": "r²SCAN+U (U = 1.7 eV on Mn)", "starting_structure": "a calculated one from the Alexandria database"}, "ground_state": {"method": "r²SCAN+U", "program": "dft", "energy_above_hull_meV_per_atom": 100, "magnetic_order": "ferrimagnetic", "kind_of_order_is_decided_in_this_method": false}, "notes_on_the_results": {"notes": ["None of the figures below is given as a value, since r²SCAN loses the gap that the crystal has in its ground state.", "Spin–orbit coupling is added to the collinear state by second variation. In r²SCAN the spin moments within atomic spheres are Mn1 4.22, Mn2 −3.99, Mn3 2.55 μB. This calculation leaves out the U, so its moments and gap differ from the ground state's. The net spin moment gives μ₀M = 0.68 T.", "The easy axis comes out as c. Spins at right angles to it, along a, cost 0.098 meV per magnetic atom more, so K = 0.51 MJ/m³.", "Orbital moments within atomic spheres, in second variation, with the spins along c and then along a, and positive where parallel to the atom's spin: Mn2 −0.003 and −0.007; Mn3 −0.014 and −0.011; O1 −0.002 and −0.002 μB.", "In the calculated order, spins are opposed in all of the Mn2–Mn3 pairs at 2.93 Å and in none of the Mn3–Mn3 pairs at 2.93 Å. An element's sites are numbered as they come in the structure. The real crystal's pattern can be another.", "The remaining notes are on the crystal's structure and ground state.", "The crystal lies 100 meV per atom above another structure of this formula, a measured one (COD 1514100) in space group C2/m.", "The magnetic order is undecided, since the runs disagree on how the lowest states rank."]}, "run_times": {"this_property": ["r²SCAN single point with force-theorem magnetic anisotropy (13 atoms, 100 k-points, spin-polarised): 55 s on 4 vCPUs (Intel Xeon).", "r²SCAN single point with force-theorem magnetic anisotropy, 2 runs (13 atoms, 320 k-points, spin-polarised): 57 s and 2.6 min (2,560-point k-mesh for the non-self-consistent bands) on 16 vCPUs (Intel Xeon).", "pymatgen, Ewald sums of magnetic dipoles: 1 s on 4 vCPUs (Intel Xeon).", "Together these used 60 vCPU-minutes."]}}